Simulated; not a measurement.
{"material": "A free film of tetragonal (P4₂/nmc) Hf0.5Zr0.5O2 with (110) faces, 4 layers of cations thick, with its lattice free, bare", "series": ["A free film of tetragonal (P4₂/nmc) Hf0.5Zr0.5O2 with (110) faces, 4 layers of cations thick, bare. What changes is the strain.", "A free film of tetragonal (P4₂/nmc) Hf0.5Zr0.5O2 with (110) faces, with its lattice free, bare. What changes is the thickness.", "A free film of a compound in the phase tetragonal (P4₂/nmc) with (110) faces, 4 layers of cations thick, with its lattice free, bare. What changes is the compound.", "A free film of Hf0.5Zr0.5O2 with faces that come from the fluorite cube's {100}, 4 layers of cations thick, with its lattice free, bare. What changes is the phase and its face."], "method": "Plane-wave PAW DFT in VASP 6.6.1, with static nuclei and a 600 eV cutoff, on a neutral periodic film of Hf4Zr4O16 with 14 Å of vacuum and a dipole correction. It was cut from the crystal's r²SCAN+rVV10 structure (indexed on a cell of 3.580, 3.580 and 5.181 Å at 90.0°, 90.0° and 90.0°), with a face of 5.062 × 5.181 Å at 90.0°. Hf and Zr fill alternate planes, which cross the film. Energies are on a 2×2 k-mesh that is shifted off Γ. Levels are on a 2×2 one with Γ, which can miss a band's edge, and so are HSE06's energies, as differences from r²SCAN+rVV10's. One-shot HSE06 is HSE06's energy and levels on r²SCAN+rVV10's orbitals, without self-consistency. There is no vibrational energy, substrate or electrode. It began as the film that was found at that lattice with the help of the learned potential PET-MAD, whose search is in its own record, and r²SCAN+rVV10 then relaxed its atoms and its face's cell, with steps from PET-MAD. Areas are those before that, and its bonds are compared with the crystal's with that strain undone. It was held to the symmetry that it was cut with. The other functionals' values are single points on that structure and on its crystal's. Quantum ESPRESSO's are from its version 7.5, on PseudoDojo's norm-conserving files at 90 Ry. By our own marks, a film keeps its phase if at most a twentieth of its middle layers' bonds break, as few are new, and as vectors they lie within 0.3 Å of the crystal's on average, and keep 40% of the differences between their lengths. A bond that moves by over 1.2 Å counts as broken.", "known_errors": ["r²SCAN+rVV10's bare surface energies, as means over Wulff shapes, against 17 measured on oxides, nearly all by calorimetry on powders: 28% off on average (our mark is 25%), and 7 are too large in size; the changes between them are 79% off (mark 50%), and 37 of 49 go the right way. This missed our marks. The measurements disagree too: monoclinic ZrO2 has 3.45 J/m² by its heat of solution (Radha et al., 2009), and 1.93 by that of adsorbing water (Drazin and Castro, 2015).", "r²SCAN+rVV10's shifts of the outer atoms, against 18 from diffraction on TiO2, Al2O3, MgO and ZnO: 64% off on average (our mark is 40%), and 12 are too large in size; 16 of 18 have the right sign. This missed our marks.", "The crystals' ionisation energies in HSE06, one-shot or self-consistent, against 9 from photoemission on oxides and GaN: 7% off on average (our mark is 10%), and 3 are too large in size; the changes between them are 71% off (mark 50%), and 24 of 27 go the right way. This missed our marks.", "A search with twice the effort, from another seed, found a lower form, by over 0.02 J/m², in 0 of 40 bare films that keep their phase. The largest gain was 0.00 J/m², or 0% of their mean surface energy.", "The records give the forms so found, but a film with no such start may have missed as much.", "In PBEsol, Quantum ESPRESSO's energies for each area differ from VASP's by 1.1% on average, in 82 of our bare films.", "On average over the 306 of our bare Hf0.5Zr0.5O2 films that had both, one-shot HSE06 differs from self-consistent HSE06 by 0.2% in the energy for each area, +0.05 eV (+0.6%) in the ionisation energy and +0.13 eV (+2.4%) in the gap."], "doubts": ["Some of these results are doubtful; see the notes after them."], "thickness_at_the_crystal's_density_nm": 1.01, "energies": {"about": "The film's energy over that of its crystal, for the area of its two faces, so it's their mean.", "surface_energy_J_per_m2": {"r²SCAN+rVV10": 2.32, "r²SCAN": 2.075, "PBEsol": 1.972, "LDA": 2.222, "one-shot HSE06": 1.943, "HSE06": 1.939, "PBEsol in Quantum ESPRESSO": 1.965, "spread_as_percent_of_the_main_value": 16}, "the_compound's_usual_phase": "monoclinic (P2₁/c)", "the_film's_energy_over_that_phase's_crystal_meV_per_cation": {"r²SCAN+rVV10": 1044.1, "r²SCAN": 963.1, "PBEsol": 913.7, "LDA": 993.9, "one-shot HSE06": 921.2, "HSE06": 918.5}, "its_own_crystal's_part_of_that_meV_per_cation": {"r²SCAN+rVV10": 94.9, "r²SCAN": 114.1, "PBEsol": 106.6, "LDA": 84.7, "one-shot HSE06": 125.9, "HSE06": 124.8}}, "r²SCAN+rVV10_stress": {"principal_strains_percent": [-1.58, -2.35], "energy_gained_by_freeing_the_lattice_meV_per_cation": 34.9}, "levels_eV": {"the_top's_vacuum_over_the_bottom's": {"r²SCAN+rVV10": 0.0, "r²SCAN": 0.0, "PBEsol": 0.0, "LDA": 0.0, "HSE06": 0.0}, "about_the_edges": "Against the vacuum beside each face. The film's own edges are its last filled and first empty levels, wherever in the film they lie. The crystal's edges are those of the bulk, placed by the mean potential at the middle layers' cations, so they leave out surface states and confinement.", "the_film's_own_edges": {"r²SCAN+rVV10": {"top": {"ionisation_energy": 7.63, "electron_affinity": 4.13}, "bottom": {"ionisation_energy": 7.63, "electron_affinity": 4.13}, "gap": 3.5}, "one-shot HSE06": {"top": {"ionisation_energy": 8.37, "electron_affinity": 3.68}, "bottom": {"ionisation_energy": 8.37, "electron_affinity": 3.68}, "gap": 4.69}, "HSE06": {"top": {"ionisation_energy": 8.36, "electron_affinity": 3.78}, "bottom": {"ionisation_energy": 8.36, "electron_affinity": 3.78}, "gap": 4.58}}, "the_crystal's_edges": {"r²SCAN+rVV10": {"top": {"ionisation_energy": 8.38, "electron_affinity": 3.57}, "bottom": {"ionisation_energy": 8.38, "electron_affinity": 3.57}, "gap": 4.81}, "one-shot HSE06": {"top": {"ionisation_energy": 9.08, "electron_affinity": 3.05}, "bottom": {"ionisation_energy": 9.08, "electron_affinity": 3.05}, "gap": 6.03}, "HSE06": {"top": {"ionisation_energy": 9.11, "electron_affinity": 3.18}, "bottom": {"ionisation_energy": 9.11, "electron_affinity": 3.18}, "gap": 5.94}}}, "r²SCAN+rVV10_structure": {"about": "Coordinations are Hoppe's effective ones, with their weighted bond lengths. An anion's charge is Bader's, with its hydrogens'. A face's anions are those down to 1.2 Å under its outer layer of cations.", "space_group_within_0.05_A": "P222_1", "its_cut_leaves_two_like_faces": true, "the_crystal": {"coordination": 6.7, "bond_A": 2.15, "bader_charge_e": 2.68, "anions": ["8 O on 4 cations at 2.22 Å, -1.34 e"]}, "layers_of_cations_from_the_top": {"coordination": [5.0, 6.6, 6.6, 5.0], "bond_A": [2.066, 2.141, 2.141, 2.066], "bader_charge_e": [2.59, 2.66, 2.66, 2.6]}, "spacings_between_them_A": [2.632, 2.579, 2.632], "their_changes_from_the_crystal's_percent": [4.0, 1.9, 4.0], "each_face's_anions_and_any_foreign_ones_inside": {"top": ["2 O on 2 cations at 2.03 Å, -1.27 e", "2 O on 3 cations at 2.11 Å, -1.33 e"], "bottom": ["2 O on 2 cations at 2.03 Å, -1.27 e", "2 O on 3 cations at 2.11 Å, -1.33 e"]}, "cell_A": [[4.983, 0.0, 0.0], [0.0, 5.059, 0.0], [0.0, 0.0, 23.8]], "fractional_positions": {"O": "0.7491 0.7432 0.7059; 0.2509 0.2568 0.7059; 0.2582 0.7844 0.6219; 0.7418 0.2156 0.6219; 0.2601 0.2956 0.5989; 0.7399 0.7044 0.5989; 0.7500 0.2887 0.5000; 0.7500 0.8048 0.5000; 0.2500 0.1952 0.5000; 0.2500 0.7113 0.5000; 0.2399 0.2956 0.4011; 0.7601 0.7044 0.4011; 0.2418 0.7844 0.3781; 0.7582 0.2156 0.3781; 0.2491 0.2568 0.2941; 0.7509 0.7432 0.2941", "Zr": "0.0000 0.0000 0.6687; 0.5000 0.0000 0.5577; 0.0000 0.0000 0.4423; 0.5000 0.0000 0.3313", "Hf": "0.5000 0.5000 0.6608; 0.0000 0.5000 0.5507; 0.5000 0.5000 0.4493; 0.0000 0.5000 0.3392"}}, "notes_on_the_results": {"doubts": ["It isn't the lowest form, as even at the crystal's own lattice a film that we count as having left this phase lies 0.69 J/m² lower in r²SCAN+rVV10."]}, "run_times": ["a search of the faces with the learned potential PET-MAD, 2 runs (24 atoms): 221 to 360 s each on 16 vCPUs (Intel Xeon).", "relaxations with the learned potential PET-MAD, 2 runs (24 atoms): 56 to 73 s each on 8 vCPUs (AMD EPYC).", "a film's PBEsol single point in Quantum ESPRESSO (24 atoms): 162 s on 16 vCPUs (AMD EPYC).", "a crystal's PBEsol single point in Quantum ESPRESSO (12 atoms): 57 s on 8 vCPUs (AMD EPYC)."]}